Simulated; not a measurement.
{"formula": "CsAgTcF6", "space_group": "P-31c", "property": "Bader charges", "method": {"name": "r²SCAN, with Bader's analysis of the density", "program": "our DFT code", "known_error": "In our tests on over 100 crystals, our DFT code's and VASP's mean charges of an element differed by 0.01 e in the median, and by about 0.3 e at most, in perchlorates, where our DFT code's match a calculation with all the electrons."}, "notes": ["A Bader charge is not an oxidation state: in a salt it's usually smaller, and in an alloy it also counts how the atoms share the space.", "Our own script averages the atoms' charges, and gives any maximum of the density on a bond between two like atoms of a non-metal or metalloid to those atoms.", "The remaining notes are on the crystal's structure and ground state.", "r²SCAN can choose the wrong magnetic order, or give one to a crystal that really has none."], "caution": "The crystal's structure or ground state is in some doubt; see the notes after the results.", "structure": {"cell": {"a": 6.049, "c": 12.129}, "sites": [["Cs", "2b", 0, 0, 0], ["Ag", "2c", "1/3", "2/3", 0.25], ["Tc", "2d", "2/3", "1/3", 0.25], ["F", "12i", 0.063, 0.4072, 0.6592]], "relaxed_in": "r²SCAN", "starting_structure": "a calculated one from the Alexandria database"}, "values": {"mean_charges_e": {"Cs": 0.96, "Ag": 0.81, "Tc": 2.41, "F": -0.7}, "mean_basin_volumes_Å3": {"Cs": 38.0, "Ag": 22.0, "Tc": 10.5, "F": 16.5}}, "ground_state": {"method": "r²SCAN", "program": "our DFT code", "energy_above_hull_meV_per_atom": 24, "magnetic_order": "antiferromagnetic"}, "notes_on_the_results": {"notes": ["The basins leave out 12% of the cell, where the density is under 0.001 electrons per bohr³.", "The remaining notes are on the crystal's structure and ground state.", "Without a U, the gap in r²SCAN of a compound with moments on an open d shell can be several times too narrow."]}, "run_times": {"this_property": ["Our DFT code, r²SCAN single point with Bader charges (36 atoms, 54 k-points, spin-polarised): 85 s on 16 vCPUs (Intel Xeon)."]}}